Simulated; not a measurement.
{"formula": "Sc3GaN", "space_group": "Pm-3m", "property": "Raman spectrum", "method": {"name": "harmonic modes at Γ, from force constants by perturbation theory in r²SCAN", "program": "The DFT code, with our own scripts for the modes and their symmetries", "known_error": "In our tests on 8 metals, half of 23 measured Raman lines were met within 2.1%, but three were 13 to 15% off."}, "notes": ["The k-points can move a metal's low modes far: in our tests a denser mesh raised one by half in one metal, and made a large imaginary one real in another."], "structure": {"cell": {"a": 4.369}, "sites": [["Sc", "3c", 0, 0.5, 0.5], ["Ga", "1a", 0, 0, 0], ["N", "1b", 0.5, 0.5, 0.5]], "relaxed_in": "r²SCAN", "starting_structure": "a calculated one, made by putting other elements into a structure from the Materials Project or the Crystallography Open Database and relaxing it with the learned potential PET-OMat"}, "values": {"lines_allowed_by_symmetry": 0, "strongest_line_cm-1": null, "strongest_line_percent_of_area": null, "strongest_line_efficiency_1e-9_per_cm_per_sr": 0, "total_efficiency_1e-9_per_cm_per_sr": 0, "lines": [], "optical_modes_by_where_symmetry_allows_them": {"infrared": "3T1u", "neither Raman nor infrared": "T2u"}}, "ground_state": {"method": "r²SCAN", "program": "dft", "energy_above_hull_meV_per_atom": 0, "magnetic_order": "none"}, "notes_on_the_results": {"notes": ["There is no first-order Raman line. Weaker scattering by pairs of phonons isn't calculated.", "A separate calculation of its harmonic spectrum, by frozen waves, found no imaginary mode at its own wavevectors."]}, "run_times": {"this_property": ["r²SCAN DFPT Γ-point phonons with their ground state (5 atoms, 11×11×11 k-mesh): 62 s on 16 vCPUs (AMD EPYC)."]}}